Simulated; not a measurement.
{"formula": "KSbSe2", "space_group": "P-1", "property": "Mössbauer parameters", "of": {"nucleus": "121Sb"}, "method": {"name": "r²SCAN+rVV10", "program": "dft", "known_error": "In our tests its isomer shifts missed 16 measured ones by 0.5 mm/s on average, and its quadrupole couplings missed 83 measured ones of various elements, three of them Sb's, by 10% in the median."}, "notes": ["The parameters are for atoms at rest. Velocities are for the γ ray of 37.13 keV. The coupling is eQVzz, for the ground level's tabulated quadrupole moment Q of −543 mb (Stone, IAEA, INDC(NDS)-0833, 2021). A site's number counts its element's sites in the structure's order.", "The isomer shift is against InSb, from the density at the nucleus by a straight line that is fitted to the measured shifts of 16 sites. In our tests that line put InSb itself at +0.47 mm/s, and not at zero. How well it ranks similar crystals hasn't been tested.", "Spin–orbit coupling is left out, which can move the gradients at and beside Sb. In our tests it moved some heavy elements' by next to nothing, and Bi's in Bi₂Se₃ by over half.", "The remaining notes are on the crystal's structure and ground state.", "The gap in r²SCAN+rVV10 is typically 20 to 30% too narrow, by our tests."], "structure": {"cell": {"a": 6.435, "b": 6.435, "c": 12.427, "alpha": 99.34, "beta": 99.13, "gamma": 103.32}, "sites": [["K", "2i", 0.063, 0.3236, 0.1538], ["K", "2i", 0.4125, 0.7244, 0.5868], ["Sb", "2i", 0.0772, 0.1989, 0.65], ["Sb", "2i", 0.4897, 0.7742, 0.087], ["Se", "2i", 0.0681, 0.216, 0.4066], ["Se", "2i", 0.1009, 0.2142, 0.8796], ["Se", "2i", 0.4757, 0.8155, 0.8628], ["Se", "2i", 0.493, 0.2524, 0.6753]], "relaxed_in": "r²SCAN+rVV10", "starting_structure": "a measured one from the Crystallography Open Database"}, "values": {"sites": {"Sb1": {"isomer_shift_mm_per_s": -4.21, "quadrupole_coupling_mm_per_s": 9.71, "Vzz_1e21_V_per_m2": -22.2, "asymmetry": 0.77, "Vzz_axis": "at 48° to its shortest bond (to Se)"}, "Sb2": {"isomer_shift_mm_per_s": -4.25, "quadrupole_coupling_mm_per_s": 9.9, "Vzz_1e21_V_per_m2": -22.6, "asymmetry": 0.62, "Vzz_axis": "at 43° to its shortest bond (to Se)"}}, "mean_isomer_shift_mm_per_s": -4.23}, "ground_state": {"method": "r²SCAN+rVV10", "program": "dft", "energy_above_hull_meV_per_atom": 0, "magnetic_order": "none"}, "notes_on_the_results": {"notes": ["By Löwdin's projections, Sb1's valence shell holds 1.80 s and 2.61 p electrons, of which the p orbital along the axis of Vzz holds 1.02 electrons, and the two across it 0.80 each on average; Sb2's valence shell holds 1.81 s and 2.60 p electrons, of which the p orbital along the axis of Vzz holds 1.01 electrons, and the two across it 0.80 each on average. These counts move charge from anions to cations, so they compare only between sites with like neighbours, and to about 0.03 electron. In our tests such counts followed large changes of a gradient, but not always those of about 10%. In a few test crystals an s electron was worth about −19 mm/s of shift, and a p electron +1."]}, "run_times": {"this_property": ["r²SCAN+rVV10 single point with electric field gradients (16 atoms, 100 k-points): 24 s on 16 vCPUs (AMD EPYC).", "r²SCAN+rVV10 single point (16 atoms, 100 k-points): 34 s on 16 vCPUs (AMD EPYC).", "Together these used 15 vCPU-minutes."]}}